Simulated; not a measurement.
{"formula": "HgPu2F7", "space_group": "Cmmm", "property": "band gap", "method": {"name": "HSE06, without phonons or spin–orbit coupling", "program": "dft", "known_error": "In our tests HSE06 left no gap in two magnets that are measured to have one of about 1 eV or more."}, "notes": ["The calculation keeps the crystal's symmetry, so it could miss a gap that needs orbitals or charges to order, or atoms to pair.", "The remaining notes are on the crystal's structure and ground state.", "A partly filled 5f shell has several states in r²SCAN, and a calculation can end in one that is up to 0.1 eV per atom above the lowest, with another gap and another ranking of the magnetic orders.", "The ground state's two gaps alone don't show whether spin–orbit coupling has inverted the bands.", "r²SCAN can give a metal moments that are too large, or that the real one lacks, and can choose the wrong order."], "caution": "The crystal's structure or ground state is in some doubt; see the notes after the results.", "values": {"band_gap_eV": 0.0}, "structure": {"cell": {"a": 7.087, "b": 12.307, "c": 4.542}, "sites": [["Hg", "2a", 0, 0, 0], ["Pu", "4j", 0, 0.3142, 0.5], ["F", "2c", 0.5, 0, 0.5], ["F", "4i", 0, 0.3153, 0], ["F", "8q", 0.1877, 0.1575, 0.5]], "relaxed_in": "r²SCAN", "starting_structure": "a calculated one from the Alexandria database"}, "ground_state": {"method": "r²SCAN", "program": "dft", "energy_above_hull_meV_per_atom": 132, "band_gap_eV": 0.0, "band_gap_with_spin_orbit_eV": 0.06, "magnetic_order": "antiferromagnetic"}, "notes_on_the_results": {"notes": ["The remaining notes are on the crystal's structure and ground state.", "The ground state's moments on plutonium are the spins alone, without the orbital moments that spin–orbit coupling brings. The real moments on plutonium, and their order, may be quite different, or they may vanish.", "In its magnetic order, a distortion strains the crystal by up to 0.6% and shifts atoms by up to 0.02 Å, which is averaged out in the structure that is given.", "r²SCAN puts the filled 5f levels of plutonium too high and the empty ones too low, which can close a gap. Such salts are usually insulators, so the real crystal may well have a gap."]}, "run_times": {"this_property": ["HSE06 single point with band energies (20 atoms, 40 k-points, bands at 4 k-points, spin-polarised): 40 min on 32 vCPUs (AMD EPYC).", "PBEsol+U single point, 3 runs (20 atoms, 6 k-points, spin-polarised): 10 to 22 s each on 4 vCPUs, summing to 44 s.", "PBEsol+U search for the lowest filling of the orbitals (20 atoms, 6 k-points, spin-polarised, light settings): 1.8 min on 4 vCPUs (Intel Xeon).", "HSE06 single point with band energies, with its SCF unconverged, 2 runs (20 atoms, 40 k-points, bands at 4 k-points, spin-polarised): 90 s to 4.8 min each on 32 vCPUs.", "Together these used 25 vCPU-hours."]}}